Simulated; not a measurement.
{"series": "A free film of polar orthorhombic (Pca2₁) Hf0.5Zr0.5O2 with (110) faces, 8 layers of cations thick, at its crystal's own lattice, bare", "what_changes": "the cell, in which a larger one allows more reconstructions", "about": "These values are gathered from the members' own records, and the series may have further members that aren't given here. A pair of members is compared in the methods that have both. The methods disagree on it if two put it in opposite orders, each by more than any stated margin, and it's otherwise too close to tell if one is within that margin. Signs are counted likewise. A percentage is null where the mean size is within the margin. Agreement between methods doesn't show that they're right.", "quantities": [{"quantity": "the mean surface energy of its two faces, in J/m²", "methods_and_checks": ["Single points, in VASP unless another code is named, on r²SCAN+rVV10 structures that the learned potential PET-MAD searched, at 0 K with static nuclei. One-shot HSE06 is HSE06's energy and levels on r²SCAN+rVV10's orbitals, without self-consistency. r²SCAN+rVV10's bare surface energies, as means over Wulff shapes, against 17 measured on oxides, nearly all by calorimetry on powders: 28% off on average (our mark is 25%), and 7 are too large in size; the changes between them are 79% off (mark 50%), and 37 of 49 go the right way. This missed our marks. The measurements disagree too: monoclinic ZrO2 has 3.45 J/m² by its heat of solution (Radha et al., 2009), and 1.93 by that of adsorbing water (Drazin and Castro, 2015). r²SCAN+rVV10's shifts of the outer atoms, against 18 from diffraction on TiO2, Al2O3, MgO and ZnO: 64% off on average (our mark is 40%), and 12 are too large in size; 16 of 18 have the right sign. This missed our marks. A search with twice the effort, from another seed, found a lower form, by over 0.02 J/m², in 0 of 40 bare films that keep their phase. The largest gain was 0.00 J/m², or 0% of their mean surface energy. The records give the forms so found, but a film with no such start may have missed as much."], "members": [{"member": "1×1", "r²SCAN+rVV10": 1.963, "r²SCAN": 1.722, "PBEsol": 1.591, "LDA": 1.784, "one-shot HSE06": 1.592, "HSE06": 1.589}, {"member": "1×2", "r²SCAN+rVV10": 1.962, "r²SCAN": 1.722, "PBEsol": 1.59, "LDA": 1.783, "one-shot HSE06": 1.592}, {"member": "2×1", "note": "It was cut through a plane of cations, which left at least one face grooved or stepped, with its outer plane only partly filled. Its layers here are equal groups of cations in order of their heights as cut, and one may span two planes. Its cut leaves two unlike faces.", "r²SCAN+rVV10": 1.903, "r²SCAN": 1.648, "PBEsol": 1.536, "LDA": 1.761, "one-shot HSE06": 1.509}], "agreement": {"margin": 0.02, "all methods": {"on_each_member's_sign": {"agree": 3, "disagree": 0}, "on_each_pair's_order": {"agree": 2, "disagree": 0, "too_close_to_tell": 1}}, "r²SCAN against r²SCAN+rVV10": {"on_each_member's_sign": {"agree": 3, "disagree": 0}, "on_each_pair's_order": {"agree": 2, "disagree": 0, "too_close_to_tell": 1}, "mean_difference": -0.245, "mean_absolute_difference_as_percent_of_the_mean_size": 12.6, "mean_absolute_difference_in_changes_between_members_as_percent_of_their_mean_size": 25.0}, "PBEsol against r²SCAN+rVV10": {"on_each_member's_sign": {"agree": 3, "disagree": 0}, "on_each_pair's_order": {"agree": 2, "disagree": 0, "too_close_to_tell": 1}, "mean_difference": -0.37, "mean_absolute_difference_as_percent_of_the_mean_size": 19.1, "mean_absolute_difference_in_changes_between_members_as_percent_of_their_mean_size": 8.3}, "LDA against r²SCAN+rVV10": {"on_each_member's_sign": {"agree": 3, "disagree": 0}, "on_each_pair's_order": {"agree": 2, "disagree": 0, "too_close_to_tell": 1}, "mean_difference": -0.167, "mean_absolute_difference_as_percent_of_the_mean_size": 8.6, "mean_absolute_difference_in_changes_between_members_as_percent_of_their_mean_size": 61.7}, "one-shot HSE06 against r²SCAN+rVV10": {"on_each_member's_sign": {"agree": 3, "disagree": 0}, "on_each_pair's_order": {"agree": 2, "disagree": 0, "too_close_to_tell": 1}, "mean_difference": -0.378, "mean_absolute_difference_as_percent_of_the_mean_size": 19.5, "mean_absolute_difference_in_changes_between_members_as_percent_of_their_mean_size": 40.0}}}, {"quantity": "the film's energy over the compound's usual crystal, in meV per cation", "methods_and_checks": ["Single points, in VASP unless another code is named, on r²SCAN+rVV10 structures that the learned potential PET-MAD searched, at 0 K with static nuclei. One-shot HSE06 is HSE06's energy and levels on r²SCAN+rVV10's orbitals, without self-consistency. r²SCAN+rVV10's bare surface energies, as means over Wulff shapes, against 17 measured on oxides, nearly all by calorimetry on powders: 28% off on average (our mark is 25%), and 7 are too large in size; the changes between them are 79% off (mark 50%), and 37 of 49 go the right way. This missed our marks. The measurements disagree too: monoclinic ZrO2 has 3.45 J/m² by its heat of solution (Radha et al., 2009), and 1.93 by that of adsorbing water (Drazin and Castro, 2015). r²SCAN+rVV10's shifts of the outer atoms, against 18 from diffraction on TiO2, Al2O3, MgO and ZnO: 64% off on average (our mark is 40%), and 12 are too large in size; 16 of 18 have the right sign. This missed our marks. A search with twice the effort, from another seed, found a lower form, by over 0.02 J/m², in 0 of 40 bare films that keep their phase. The largest gain was 0.00 J/m², or 0% of their mean surface energy. The records give the forms so found, but a film with no such start may have missed as much."], "members": [{"member": "1×1", "r²SCAN+rVV10": 603.0, "r²SCAN": 550.0, "PBEsol": 512.8, "LDA": 556.3, "one-shot HSE06": 524.0, "HSE06": 523.6}, {"member": "1×2", "r²SCAN+rVV10": 602.9, "r²SCAN": 549.9, "PBEsol": 512.6, "LDA": 556.0, "one-shot HSE06": 523.9}, {"member": "2×1", "note": "It was cut through a plane of cations, which left at least one face grooved or stepped, with its outer plane only partly filled. Its layers here are equal groups of cations in order of their heights as cut, and one may span two planes. Its cut leaves two unlike faces.", "r²SCAN+rVV10": 585.9, "r²SCAN": 528.5, "PBEsol": 496.9, "LDA": 549.7, "one-shot HSE06": 500.2}], "agreement": {"margin": 3.0, "all methods": {"on_each_member's_sign": {"agree": 3, "disagree": 0}, "on_each_pair's_order": {"agree": 2, "disagree": 0, "too_close_to_tell": 1}}, "r²SCAN against r²SCAN+rVV10": {"on_each_member's_sign": {"agree": 3, "disagree": 0}, "on_each_pair's_order": {"agree": 2, "disagree": 0, "too_close_to_tell": 1}, "mean_difference": -54.5, "mean_absolute_difference_as_percent_of_the_mean_size": 9.1, "mean_absolute_difference_in_changes_between_members_as_percent_of_their_mean_size": 25.7}, "PBEsol against r²SCAN+rVV10": {"on_each_member's_sign": {"agree": 3, "disagree": 0}, "on_each_pair's_order": {"agree": 2, "disagree": 0, "too_close_to_tell": 1}, "mean_difference": -89.8, "mean_absolute_difference_as_percent_of_the_mean_size": 15.0, "mean_absolute_difference_in_changes_between_members_as_percent_of_their_mean_size": 7.6}, "LDA against r²SCAN+rVV10": {"on_each_member's_sign": {"agree": 3, "disagree": 0}, "on_each_pair's_order": {"agree": 2, "disagree": 0, "too_close_to_tell": 1}, "mean_difference": -43.3, "mean_absolute_difference_as_percent_of_the_mean_size": 7.2, "mean_absolute_difference_in_changes_between_members_as_percent_of_their_mean_size": 62.6}, "one-shot HSE06 against r²SCAN+rVV10": {"on_each_member's_sign": {"agree": 3, "disagree": 0}, "on_each_pair's_order": {"agree": 2, "disagree": 0, "too_close_to_tell": 1}, "mean_difference": -81.2, "mean_absolute_difference_as_percent_of_the_mean_size": 13.6, "mean_absolute_difference_in_changes_between_members_as_percent_of_their_mean_size": 39.2}}}, {"quantity": "the film's gap, in eV", "methods_and_checks": ["Single points, in VASP unless another code is named, on r²SCAN+rVV10 structures that the learned potential PET-MAD searched, at 0 K with static nuclei. One-shot HSE06 is HSE06's energy and levels on r²SCAN+rVV10's orbitals, without self-consistency. The crystals' ionisation energies in HSE06, one-shot or self-consistent, against 9 from photoemission on oxides and GaN: 7% off on average (our mark is 10%), and 3 are too large in size; the changes between them are 71% off (mark 50%), and 24 of 27 go the right way. This missed our marks. A search with twice the effort, from another seed, found a lower form, by over 0.02 J/m², in 0 of 40 bare films that keep their phase. The largest gain was 0.00 J/m², or 0% of their mean surface energy. The records give the forms so found, but a film with no such start may have missed as much. One-shot gaps are wider than self-consistent ones by 10% in TiO2, 32% in CeO2, and within 5% of them in our other compounds that had both."], "members": [{"member": "1×1", "r²SCAN+rVV10": 4.02, "one-shot HSE06": 5.22, "HSE06": 5.1}, {"member": "1×2", "r²SCAN+rVV10": 4.02, "one-shot HSE06": 5.22}, {"member": "2×1", "note": "It was cut through a plane of cations, which left at least one face grooved or stepped, with its outer plane only partly filled. Its layers here are equal groups of cations in order of their heights as cut, and one may span two planes. Its cut leaves two unlike faces.", "r²SCAN+rVV10": 4.12, "one-shot HSE06": 5.31}], "agreement": {"margin": 0.05, "all methods": {"on_each_member's_sign": {"agree": 3, "disagree": 0}, "on_each_pair's_order": {"agree": 2, "disagree": 0, "too_close_to_tell": 1}}, "one-shot HSE06 against r²SCAN+rVV10": {"on_each_member's_sign": {"agree": 3, "disagree": 0}, "on_each_pair's_order": {"agree": 2, "disagree": 0, "too_close_to_tell": 1}, "mean_difference": 1.2, "mean_absolute_difference_as_percent_of_the_mean_size": 29.5, "mean_absolute_difference_in_changes_between_members_as_percent_of_their_mean_size": 10.0}}}, {"quantity": "the crystal's ionisation energy through the film's faces, as their mean, in eV", "methods_and_checks": ["Single points, in VASP unless another code is named, on r²SCAN+rVV10 structures that the learned potential PET-MAD searched, at 0 K with static nuclei. One-shot HSE06 is HSE06's energy and levels on r²SCAN+rVV10's orbitals, without self-consistency. The crystals' ionisation energies in HSE06, one-shot or self-consistent, against 9 from photoemission on oxides and GaN: 7% off on average (our mark is 10%), and 3 are too large in size; the changes between them are 71% off (mark 50%), and 24 of 27 go the right way. This missed our marks. A search with twice the effort, from another seed, found a lower form, by over 0.02 J/m², in 0 of 40 bare films that keep their phase. The largest gain was 0.00 J/m², or 0% of their mean surface energy. The records give the forms so found, but a film with no such start may have missed as much. One-shot gaps are wider than self-consistent ones by 10% in TiO2, 32% in CeO2, and within 5% of them in our other compounds that had both."], "members": [{"member": "1×1", "r²SCAN+rVV10": 6.16, "one-shot HSE06": 6.91, "HSE06": 6.83}, {"member": "1×2", "r²SCAN+rVV10": 6.15, "one-shot HSE06": 6.9}, {"member": "2×1", "note": "It was cut through a plane of cations, which left at least one face grooved or stepped, with its outer plane only partly filled. Its layers here are equal groups of cations in order of their heights as cut, and one may span two planes. Its cut leaves two unlike faces.", "r²SCAN+rVV10": 6.53, "one-shot HSE06": 7.28}], "agreement": {"margin": 0.05, "all methods": {"on_each_member's_sign": {"agree": 3, "disagree": 0}, "on_each_pair's_order": {"agree": 2, "disagree": 0, "too_close_to_tell": 1}}, "one-shot HSE06 against r²SCAN+rVV10": {"on_each_member's_sign": {"agree": 3, "disagree": 0}, "on_each_pair's_order": {"agree": 2, "disagree": 0, "too_close_to_tell": 1}, "mean_difference": 0.75, "mean_absolute_difference_as_percent_of_the_mean_size": 11.9, "mean_absolute_difference_in_changes_between_members_as_percent_of_their_mean_size": 0.0}}}, {"quantity": "the mean surface stress, in N/m", "methods_and_checks": ["Single points, in VASP unless another code is named, on r²SCAN+rVV10 structures that the learned potential PET-MAD searched, at 0 K with static nuclei. One-shot HSE06 is HSE06's energy and levels on r²SCAN+rVV10's orbitals, without self-consistency. It hasn't been checked against measurements. A search with twice the effort, from another seed, found a lower form, by over 0.02 J/m², in 0 of 40 bare films that keep their phase. The largest gain was 0.00 J/m², or 0% of their mean surface energy. The records give the forms so found, but a film with no such start may have missed as much."], "members": [{"member": "1×1", "r²SCAN+rVV10": -0.93}, {"member": "1×2", "r²SCAN+rVV10": -0.94}, {"member": "2×1", "note": "It was cut through a plane of cations, which left at least one face grooved or stepped, with its outer plane only partly filled. Its layers here are equal groups of cations in order of their heights as cut, and one may span two planes. Its cut leaves two unlike faces.", "r²SCAN+rVV10": 0.9}]}, {"quantity": "the polar shift in the film's middle, as a percentage of the crystal's", "methods_and_checks": ["Single points, in VASP unless another code is named, on r²SCAN+rVV10 structures that the learned potential PET-MAD searched, at 0 K with static nuclei. One-shot HSE06 is HSE06's energy and levels on r²SCAN+rVV10's orbitals, without self-consistency. It hasn't been checked against measurements. A search with twice the effort, from another seed, found a lower form, by over 0.02 J/m², in 0 of 40 bare films that keep their phase. The largest gain was 0.00 J/m², or 0% of their mean surface energy. The records give the forms so found, but a film with no such start may have missed as much."], "members": [{"member": "1×1", "r²SCAN+rVV10": 99.0}, {"member": "1×2", "r²SCAN+rVV10": 99.0}, {"member": "2×1", "note": "It was cut through a plane of cations, which left at least one face grooved or stepped, with its outer plane only partly filled. Its layers here are equal groups of cations in order of their heights as cut, and one may span two planes. Its cut leaves two unlike faces.", "r²SCAN+rVV10": 95.0}]}]}